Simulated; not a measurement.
{"formula": "TaCoRuGa", "space_group": "F-43m", "property": "plasma frequency and Fermi velocity", "method": {"name": "r²SCAN", "program": "The DFT code and BoltzTraP2 26.3.1", "known_error": "In our tests on 28 metals, its plasma frequencies missed the measured ones by 13% in the median and were mostly too high, most of all in the magnets Fe and FeSn, at 1.7 and 2.6 times the measured."}, "notes": ["BoltzTraP2 interpolated the bands from 432 irreducible k-points. The sums over the Fermi surface are at 300 K, without spin–orbit coupling, averaged over magnetic domains. The plasma frequency is Drude's, unscreened. All electrons are taken to have one mean free path λ, which isn't calculated. Correlations that make electrons heavier are left out.", "These are the figures of the magnetic order that is given, and can change much with that order.", "The remaining notes are on the crystal's structure and ground state.", "r²SCAN puts the magnetic metals Cr, Fe and Co too low in energy beside many of their compounds, so one that has been made can seem unstable, most of all where that element is among its competing phases.", "r²SCAN can give a metal moments that are too large, or that the real one lacks, and can choose the wrong order."], "structure": {"cell": {"a": 6.06}, "sites": [["Ta", "4a", 0, 0, 0], ["Co", "4c", 0.25, 0.25, 0.25], ["Ru", "4d", 0.75, 0.75, 0.75], ["Ga", "4b", 0.5, 0.5, 0.5]], "relaxed_in": "r²SCAN", "starting_structure": "a calculated one from the Open Quantum Materials Database"}, "values": {"plasma_frequency_eV": 3.01, "rms_fermi_velocity_1e5_m_per_s": 3.93, "resistivity_times_mean_free_path_1e-16_ohm_m2": 22.0}, "ground_state": {"method": "r²SCAN", "program": "dft", "energy_above_hull_meV_per_atom": 76, "magnetic_order": "antiferromagnetic"}, "notes_on_the_results": {"notes": ["On their own k-mesh, these sums have 0.31 states per eV and atom at the Fermi level."]}, "run_times": {"this_property": ["r²SCAN single point with band energies, 5 runs (8 atoms, 768 k-points, spin-polarised): from 16 s (bands at 75 k-points) to 41 s (bands at 320 k-points) on 16 vCPUs (AMD EPYC), summing to 2.2 min.", "BoltzTraP2, band interpolation and Boltzmann transport, 3 runs (8 atoms, 6 bands): from 3 s (75 irreducible k-points) to 4 s (432 irreducible k-points) on 4 vCPUs (Intel Xeon), summing to 10 s.", "Together these used 35 vCPU-minutes."]}}